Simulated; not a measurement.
{"formula": "BiAsSe3", "space_group": "R3m", "property": "Raman spectrum", "method": {"name": "harmonic modes at Γ, from force constants by displacements in r²SCAN+rVV10, and Born charges and Raman tensors by perturbation theory in r²SCAN, with Placzek's formula for a powder's areas at 532 nm and 300 K, off resonance", "program": "The DFT code, with our own scripts for the modes, their symmetries and their areas", "known_error": "In our tests on 40 insulators, half of 110 measured Raman lines were met within 1.4%, and nine in ten within 7%."}, "notes": ["Strongest means of largest area. Widths aren't calculated, and a narrow line may stand taller.", "Only a few kinds of bond are examined in naming a mode's motion, so it may also stretch others.", "Polar modes are given at their transverse frequencies, with only the Raman area that is scattered within about 15 cm⁻¹ of those. Their longitudinal and oblique waves scatter at other frequencies, and are left out of the lines, the total and the shares.", "Wavevectors q are in the reciprocal axes of the conventional cell.", "The vibrations are calculated without spin–orbit coupling, which can shift them with such heavy atoms.", "The remaining notes are on the crystal's structure and ground state.", "The ground state's two gaps alone don't show whether spin–orbit coupling has inverted the bands.", "Without spin–orbit coupling, the gap in r²SCAN+rVV10 of a compound of Pb, Bi or Po can be far wider than the real one, as it is in PbTe and Bi₂Te₃.", "With spin–orbit coupling a gap in r²SCAN+rVV10 is usually too narrow, unless the bands are inverted, so it needn't be nearer the real one than the gap without."], "caution": "Some of these results are doubtful; see the notes after them.", "values": {"lines_allowed_by_symmetry": 8, "strongest_line_cm-1": null, "strongest_line_percent_of_area": null, "strongest_line_efficiency_1e-9_per_cm_per_sr": null, "total_efficiency_1e-9_per_cm_per_sr": null, "lines": [{"frequency_cm-1": 31, "symmetry": "E", "area_percent_of_strongest": null, "kinetic_energy_and_motion": "As 78%, Se 20%; stretches As–Se"}, {"frequency_cm-1": 59, "symmetry": "E", "area_percent_of_strongest": null, "kinetic_energy_and_motion": "Se 56%, Bi 44%"}, {"frequency_cm-1": 87, "symmetry": "A1", "area_percent_of_strongest": null, "kinetic_energy_and_motion": "Se 51%, Bi 27%, As 22%"}, {"frequency_cm-1": 139, "symmetry": "E", "area_percent_of_strongest": null, "kinetic_energy_and_motion": "Se 84%; stretches Bi–Se"}, {"frequency_cm-1": 141, "symmetry": "E", "area_percent_of_strongest": null, "kinetic_energy_and_motion": "Se 95%"}, {"frequency_cm-1": 155, "symmetry": "A1", "area_percent_of_strongest": null, "kinetic_energy_and_motion": "Se 95%; stretches Bi–Se and As–Se"}, {"frequency_cm-1": 191, "symmetry": "A1", "area_percent_of_strongest": null, "kinetic_energy_and_motion": "Se 68%, Bi 26%; stretches Bi–Se"}, {"frequency_cm-1": 219, "symmetry": "A1", "area_percent_of_strongest": null, "kinetic_energy_and_motion": "As 56%, Se 41%; stretches As–Se"}], "optical_modes_by_where_symmetry_allows_them": {"Raman and infrared": "4A1 + 4E"}, "mean_electronic_permittivity": 21.1}, "structure": {"cell": {"a": 3.954, "c": 28.77}, "sites": [["Bi", "3a", 0, 0, 0], ["As", "3a", 0, 0, 0.2044], ["Se", "3a", 0, 0, 0.3912], ["Se", "3a", 0, 0, 0.5966], ["Se", "3a", 0, 0, 0.8237]], "relaxed_in": "r²SCAN+rVV10", "starting_structure": "a calculated one, made by putting other elements into a structure from the Materials Project or the Crystallography Open Database and relaxing it with the learned potential PET-OMat"}, "ground_state": {"method": "r²SCAN+rVV10", "program": "dft", "energy_above_hull_meV_per_atom": 53, "magnetic_order": "none"}, "notes_on_the_results": {"notes": ["In r²SCAN+rVV10 the least direct gap is only 0.58 eV, under our limit of 0.7 eV, below which a response of third order depends strongly on the gap, and may not be converged. So the lines' areas are unsettled, and nothing that rests on them counts as a value.", "Its lines under 50 cm⁻¹ aren't counted among the strongest, in the shares or in the efficiencies. They lie close to the laser's own line, and their areas go nearly as the inverse square of an unsure frequency. As calculated, and in percent of the strongest line above 50 cm⁻¹, the area is 262 at 31 cm⁻¹.", "By the unsettled areas, the line of largest area above 50 cm⁻¹, at 141 cm⁻¹ and of symmetry E, has an efficiency of 156064 × 10⁻⁹ per cm and steradian, and 32% of the area of all the transverse lines above 50 cm⁻¹. Together, they have 494264 × 10⁻⁹ per cm and steradian.", "For the three strongest lines above 50 cm⁻¹ by the unsettled areas, the sites with at least 15% of the kinetic energy are: Se3 (48%) and Se2 (46%) in the E line at 141 cm⁻¹; Se1 (72%) in the E line at 139 cm⁻¹; Se1 (64%) and Bi (26%) in the A1 line at 191 cm⁻¹. An element's sites are numbered in the structure's order.", "With a least direct gap of only 0.58 eV in r²SCAN+rVV10, the Raman strengths are rough, and in our test a gap of 1.2 eV gave ZnO the wrong strongest line. They grow fast as a gap narrows, so any error in the gap shows in them, and a laser of 2.33 eV that is near the real gap, or above it, gives other strengths, by resonance.", "Its harmonic spectrum, by frozen waves, has a mode of 46i cm⁻¹ at q = (1/2, 0, 1/2), so the crystal may distort at 0 K, and all of this is for the undistorted structure."]}, "run_times": {"this_property": ["r²SCAN+rVV10 finite-difference Γ-point phonons with their ground state, 2 runs (5 atoms): 36 s (392 k-points) and 1.9 min (1,350 k-points) on 16 vCPUs (AMD EPYC).", "r²SCAN DFPT permittivity and Born charges with their ground state (5 atoms, 392 k-points, 2,646-point k-mesh for the density and further k-points of its own for the field's response): 3.1 min on 4 vCPUs (Intel Xeon 6975P-C).", "r²SCAN DFPT Raman tensors and χ⁽²⁾ with their ground state (5 atoms, 6×6×6 k-mesh, 18×18×18 k-mesh for the density and further k-points of its own for the field's response): 4.8 min on 16 vCPUs (AMD EPYC).", "Together these used 2.2 vCPU-hours."]}}